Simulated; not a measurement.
{"formula": "ScAg2", "space_group": "Cmcm", "property": "electric field gradients and quadrupole couplings", "method": {"name": "r²SCAN", "program": "dft", "known_error": "In our tests on 74 crystals, 83 quadrupole couplings of various elements lay typically 10% from the measured ones, and within 25% four times in five, though small ones can be far off."}, "notes": ["The gradients are for atoms at rest. Vzz is the tensor's principal value of largest size. A coupling is the size of eQVzz/h, for the isotope's tabulated quadrupole moment Q (Stone, IAEA, INDC(NDS)-0833, 2021). A site's number counts its element's sites in the structure's order."], "caution": "Some of these results are doubtful; see the notes after them.", "structure": {"cell": {"a": 3.625, "b": 13.579, "c": 4.59}, "sites": [["Sc", "4c", 0, 0.0935, 0.25], ["Ag", "4c", 0, 0.4278, 0.25], ["Ag", "4c", 0, 0.7628, 0.25]], "relaxed_in": "r²SCAN", "starting_structure": "a calculated one from the Alexandria database"}, "values": {"sites": {"Sc": {"Vzz_1e21_V_per_m2": 0.73, "asymmetry": 0.46, "Vzz_axis": "along b", "isotope": "45Sc", "quadrupole_coupling_size_MHz": 3.89, "highest_NQR_line_MHz": 0.816}, "Ag1": {"Vzz_1e21_V_per_m2": -1.43, "asymmetry": 0.38}, "Ag2": {"Vzz_1e21_V_per_m2": 0.62, "asymmetry": 0.33}}}, "ground_state": {"method": "r²SCAN", "program": "dft", "energy_above_hull_meV_per_atom": 100, "magnetic_order": "none"}, "notes_on_the_results": {"notes": ["At Ag1 and Ag2, a coarser mesh of k-points may change the gradient by up to a quarter, or by 0.04 × 10²¹ V/m² where it is small.", "The remaining notes are on the crystal's structure and ground state.", "The crystal lies 100 meV per atom above another structure of this formula, one from the Materials Project in space group I4/mmm."]}, "run_times": {"this_property": ["r²SCAN single point with electric field gradients, 2 runs (6 atoms): 14 s (1,760 k-points) and 31 s (3,456 k-points) on 16 vCPUs (Intel Xeon)."]}}